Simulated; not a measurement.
{"material": "amorphous Sn₈₀In₁₂Si₈ oxide", "nominal_atomic_percent": {"In": 4.08, "O": 65.99, "Si": 2.72, "Sn": 27.21}, "how_its_cells_were_made": "The learned potential PET-MAD-S 1.6 cooled 6 melts of about 100 atoms (starting temperature 3400 to 3900 K) at 74 to 86 K/ps, with its pressure corrected to DFT's, to 45% of their starting temperature, and then to 300 K in a few ps. VASP, in r²SCAN+rVV10 without spin, then relaxed each glass's atoms and volume at 0 K. Springs kept the hot anions from pairing. So fast a quench leaves more disorder than a real glass has, and the composition may really crystallise or unmix.", "cell": "Number 6 of 6. One cell's values scatter about the glass's.", "atoms_in_the_cell": {"In": 4, "O": 66, "Si": 3, "Sn": 27}, "structure": {"method": "A learned potential's quench, last relaxed in r²SCAN+rVV10 by our DFT code.", "cubic_cell_side_angstrom": 10.82, "positions_angstrom": {"In": [[0.37, 9.8, 4.35], [10.15, 7.06, 10.6], [8.51, 1.39, 4.54], [1.85, 0.97, 10.35]], "O": [[6.27, 8.41, 6.62], [10.18, 9.21, 10.37], [10.57, 6.24, 4.39], [2.11, 1.66, 8.37], [10.66, 5.05, 10.38], [4.96, 0.79, 1.89], [3.91, 1.4, 4.87], [10.69, 2.99, 8.59], [0.9, 5.45, 2.36], [0.91, 3.28, 6.25], [8.54, 1.62, 9.31], [9.53, 3.12, 1.58], [10.17, 0.53, 3.39], [4.97, 8.89, 9.38], [1.98, 0.68, 1.59], [7.02, 6.12, 0.36], [9.87, 3.45, 4.04], [7.01, 8.53, 1.25], [4.51, 6.52, 10.27], [7.09, 7.53, 4.21], [5.76, 4.93, 4.67], [0.09, 8.05, 8.16], [2.97, 7.17, 8.24], [8.27, 6.58, 6.47], [7.51, 10.44, 3.84], [4.97, 9.24, 3.43], [2.47, 10.32, 3.83], [10.1, 5.56, 7.65], [7.38, 9.56, 9.35], [4.26, 3.49, 6.98], [9.31, 1.65, 6.42], [1.54, 2.6, 3.31], [4.54, 3.17, 3.23], [3.85, 8.98, 6.18], [7.3, 0.38, 0.79], [8.16, 4.13, 9.79], [7.42, 10.67, 6.9], [4.93, 3.97, 9.48], [10.33, 1.02, 0.23], [10.52, 10.79, 8.43], [1.17, 0.31, 5.95], [4.29, 0.4, 7.41], [1.08, 2.94, 0.41], [8.51, 7.13, 9.36], [1.38, 5.91, 6.42], [1.54, 6.97, 0.03], [7.56, 2.59, 3.24], [8.19, 5.16, 2.88], [6.62, 1.87, 5.73], [9.6, 7.16, 1.9], [1.16, 8.35, 5.69], [3.42, 4.7, 1.34], [7.38, 3.95, 7.14], [3.91, 1.54, 10.35], [0.97, 8.21, 2.87], [2.43, 4.63, 9.15], [6.04, 1.4, 8.89], [4.43, 6.14, 6.44], [6.32, 3.33, 0.98], [2.77, 4.56, 4.68], [9.53, 8.89, 5.41], [1.84, 9.69, 9.51], [5.4, 6.1, 2.24], [3.28, 7.04, 4.01], [3.56, 8.9, 0.97], [6.25, 6.29, 8.32]], "Si": [[8.67, 3.68, 2.9], [0.3, 9.4, 8.97], [0.09, 6.8, 2.86]], "Sn": [[0.24, 1.74, 2.04], [0.33, 1.55, 7.24], [4.1, 2.21, 8.46], [1.67, 4.93, 0.4], [3.09, 8.07, 10.06], [6.36, 6.45, 5.89], [6.27, 10.11, 2.28], [0.86, 4.26, 4.43], [5.17, 3.05, 5.2], [7.36, 6.8, 2.3], [4.28, 5.54, 8.39], [3.14, 8.67, 2.85], [8.17, 5.39, 8.28], [2.81, 7.31, 6.11], [7.59, 9.2, 5.39], [5.34, 4.94, 0.48], [5.83, 10.0, 7.94], [8.8, 10.7, 10.21], [6.63, 7.7, 9.97], [0.94, 4.55, 7.85], [3.3, 1.53, 2.93], [3.1, 10.7, 5.83], [5.82, 1.66, 0.2], [10.38, 7.17, 6.33], [9.75, 3.15, 10.35], [4.03, 5.21, 3.34], [7.61, 2.01, 7.53]]}}, "density": {"method": "The volume that VASP's r²SCAN+rVV10 gave after the learned potential's quench.", "known_error": "It was 4% from the measured density (root mean square) in 45 oxide glasses and dense films.", "g_per_cm3": 6.3}, "thermal_conductivity": {"method": "Calculated by the harmonic theory of Allen and Feldman, in r²SCAN+rVV10 without spin, by our plane-wave PAW DFT code. That relaxed the cell's atoms again at its volume, to 0.003 eV/Å, and found its force constants by perturbation theory, at 500 eV and Γ. They were interpolated to 4×4×4 wavevectors, with the long-ranged forces of the Born charges. A mode's diffusivity sums its couplings to the others by the heat flux, and we gave that sum's delta function a Gaussian's standard deviation of 1.1 meV, which is four spacings of the lower half of the modes. The modes have Bose–Einstein statistics, and the structure is frozen at every temperature. Anharmonicity, the long free paths of sound waves, any electrons' heat and a film's interfaces are left out.", "known_error": "It usually reads low, and it failed its check on films. For about 55 bulk oxide glasses at room temperature, it gave a median 0.8 of the measured value, and 0.65 to 1.1 for eight in ten. About a quarter of those were measured as diffusivities, which we multiplied by our own heat capacities. For 19 oxide and nitride films the median was 0.8 too, but that range was 0.5 to 1.6, and it predicted the changes between one laboratory's films no better than assuming none. In–Zn and In–Ga–Zn oxides read 0.45 to 0.75, and no oxide of Hf or Zr could be checked. Other temperatures are nearly unchecked, and the cold values can be much lower still, as Si₃N₄'s was at 100 K.", "at_300_k_w_per_m_k": 0.8, "along_x_y_and_z_at_300_k_w_per_m_k": [0.796, 0.811, 0.793], "by_temperature_w_per_m_k": {"100 K": 0.445, "150 K": 0.589, "200 K": 0.686, "250 K": 0.753, "300 K": 0.8, "400 K": 0.858, "500 K": 0.89, "600 K": 0.909}}, "dielectric_response": {"method": "Perturbation theory in r²SCAN+rVV10 by our DFT code, on a shifted 2×2×2 mesh, with the ions' part from the harmonic modes at Γ. One soft mode can dominate that part in a cell.", "known_error": "These weren't themselves checked against measurements. In 356 oxide cells both constants were a median 2% above those of a method in VASP, whose static constant erred by about 25% against measured oxides. That one was 1.6 to 1.8 times too high for five of nine films with much La or Zr, and only 0.4 to 0.6 of the four highest measured constants, those of Nb₂O₅, SrTa₂O₆, LaLuO₃ and a bismuth borate.", "electronic_dielectric_constant": 4.18, "static_dielectric_constant": 14.6, "mean_born_charges_e": {"In": 3.43, "O": -2.05, "Si": 3.28, "Sn": 4.15}}, "run_times": ["r²SCAN+rVV10 relaxation, perturbation theory with a field and Allen–Feldman sums in our DFT code (100 atoms): 754 s on 16 vCPUs (AMD EPYC)."]}